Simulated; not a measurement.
{"material": "A free film of antipolar orthorhombic (Pbca) ZrO2 with (001) faces, 6 layers of cations thick, at its crystal's own lattice, with 2 × (O replaced by 2 F) on each face of the cell", "series": ["A free film of antipolar orthorhombic (Pbca) ZrO2 with (001) faces, 6 layers of cations thick, at its crystal's own lattice, with both faces ended alike. What changes is the ending.", "A free film of a compound in the phase antipolar orthorhombic (Pbca) with (001) faces, 6 layers of cations thick, at its crystal's own lattice, with 2 × (O replaced by 2 F) on each face of the cell. What changes is the compound."], "method": "Plane-wave PAW DFT in VASP 6.6.1, with static nuclei and a 600 eV cutoff, on a neutral periodic film of Zr24O44F8 with 14 Å of vacuum and a dipole correction. It was cut from the crystal's r²SCAN+rVV10 structure (indexed on a cell of 10.068, 5.263 and 5.085 Å at 90.0°, 90.0° and 90.0°), with a face of 5.263 × 10.068 Å at 90.0°. Energies are on a 2×1 k-mesh that is shifted off Γ. Levels are on a 2×2 one with Γ, which can miss a band's edge, and so are HSE06's energies, as differences from r²SCAN+rVV10's. One-shot HSE06 is HSE06's energy and levels on r²SCAN+rVV10's orbitals, without self-consistency. There is no vibrational energy, substrate or electrode. The learned potential PET-MAD, with an electrostatic term of ours, relaxed 1828 arrangements of a face on 5 cuts of the crystal, with the inside held, and then 116 whole films. With its steps, r²SCAN+rVV10 relaxed 4 structures, and this is the lowest that keeps the phase. The others ended +0.02, +0.04 and +0.04 eV from it. No larger cell was searched, and no other phase unless the film fell into it. Every atom was free, with no symmetry. The other functionals' values are single points on that structure and on its crystal's. By our own marks, a film keeps its phase if at most a twentieth of its middle layers' bonds break, as few are new, and as vectors they lie within 0.35 Å of the crystal's on average. A bond that moves by over 1.2 Å counts as broken.", "known_errors": ["We have no measured energy for this sort of ending.", "The crystals' ionisation energies in HSE06, one-shot or self-consistent, against 9 from photoemission on oxides and GaN: 7% off on average (our mark is 10%), and 3 are too large in size; the changes between them are 71% off (mark 50%), and 24 of 27 go the right way. This missed our marks.", "A search with twice the effort, from another seed, found a lower form, by over 0.02 J/m², in 3 of 34 films with an ending or moved ions that keep their phase. The largest gain was 0.09 J/m², or 8% of their mean surface energy.", "The records give the forms so found, but a film with no such start may have missed as much.", "In PBEsol, Quantum ESPRESSO's energies for each area differ from VASP's by 1.1% on average, in 82 of our bare films.", "On average over the 319 of our bare ZrO2 films that had both, one-shot HSE06 differs from self-consistent HSE06 by 0.2% in the energy for each area, +0.05 eV (+0.6%) in the ionisation energy and +0.12 eV (+2.4%) in the gap."], "doubts": ["Some of these results are doubtful; see the notes after them."], "thickness_at_the_crystal's_density_nm": 1.53, "r²SCAN+rVV10_phase": "Of the 84 bonds that its middle has as cut, it has broken 0, and it has made 0 new. As vectors they lie 0.03 Å from the crystal's. The coordination there is 6.8. So it keeps its phase.", "energies": {"about": "The film's energy over that of its crystal and the gases, for the area of its two faces, so it's their mean. The cell takes up 8 HF and gives off 4 H2O, as free molecules at 0 K.", "surface_energy_J_per_m2": {"r²SCAN+rVV10": 0.117, "r²SCAN": -0.077, "PBEsol": -0.02, "LDA": 0.075, "one-shot HSE06": -0.1}, "the_compound's_usual_phase": "monoclinic (P2₁/c)", "the_film's_energy_over_that_phase's_crystal_and_the_gases_meV_per_cation": {"r²SCAN+rVV10": 53.4, "r²SCAN": 18.6, "PBEsol": 35.4, "LDA": 47.0, "one-shot HSE06": 27.1}, "its_own_crystal's_part_of_that_meV_per_cation": {"r²SCAN+rVV10": 21.0, "r²SCAN": 39.8, "PBEsol": 41.0, "LDA": 26.4, "one-shot HSE06": 54.5}, "coverage": "3.77 × (O replaced by 2 F) per nm²", "energy_of_the_change_from_the_bare_film_eV": {"for": "each (O replaced by 2 F)", "r²SCAN+rVV10": -3.065, "r²SCAN": -2.95, "PBEsol": -2.622, "LDA": -2.873, "one-shot HSE06": -2.767, "methods_agree_on_the_sign": "yes"}}, "r²SCAN+rVV10_stress": {"about": "The film's stress beyond its crystal's, as the mean of its two faces. It's positive where a face would shrink, and x is along the cell's first axis.", "surface_stress_N_per_m": {"xx": -0.21, "yy": 0.73, "xy": 0.02}}, "levels_eV": {"the_top's_vacuum_over_the_bottom's": {"r²SCAN+rVV10": 0.0, "r²SCAN": 0.0, "PBEsol": 0.0, "LDA": 0.0}, "about_the_edges": "Against the vacuum beside each face. The film's own edges are its last filled and first empty levels, wherever in the film they lie. The crystal's edges are those of the bulk, placed by the mean potential at the middle layers' cations, so they leave out surface states and confinement.", "the_film's_own_edges": {"r²SCAN+rVV10": {"top": {"ionisation_energy": 8.42, "electron_affinity": 3.95}, "bottom": {"ionisation_energy": 8.43, "electron_affinity": 3.95}, "gap": 4.47}, "one-shot HSE06": {"top": {"ionisation_energy": 9.19, "electron_affinity": 3.48}, "bottom": {"ionisation_energy": 9.19, "electron_affinity": 3.49}, "gap": 5.71}}, "the_crystal's_edges": {"r²SCAN+rVV10": {"top": {"ionisation_energy": 8.41, "electron_affinity": 4.06}, "bottom": {"ionisation_energy": 8.42, "electron_affinity": 4.06}, "gap": 4.36}, "one-shot HSE06": {"top": {"ionisation_energy": 9.17, "electron_affinity": 3.59}, "bottom": {"ionisation_energy": 9.17, "electron_affinity": 3.6}, "gap": 5.57}}, "change_in_the_crystal's_ionisation_energy_from_the_bare_film_as_the_faces'_mean": {"r²SCAN+rVV10": 0.73, "one-shot HSE06": 0.73, "methods_agree_on_the_sign": "yes"}}, "r²SCAN+rVV10_structure": {"about": "Coordinations are Hoppe's effective ones, with their weighted bond lengths. An anion's charge is Bader's, with its hydrogens'. A face's anions are those down to 1.2 Å under its outer layer of cations.", "space_group_within_0.05_A": "P-1", "its_cut_leaves_two_like_faces": true, "the_crystal": {"coordination": 6.8, "bond_A": 2.151, "bader_charge_e": 2.68, "anions": ["8 O on 3 cations at 2.12 Å, -1.33 e", "8 O on 4 cations at 2.19 Å, -1.35 e"]}, "layers_of_cations_from_the_top": {"coordination": [5.5, 6.8, 6.8, 6.8, 6.8, 5.5], "bond_A": [2.071, 2.151, 2.15, 2.15, 2.151, 2.071], "bader_charge_e": [2.69, 2.68, 2.68, 2.68, 2.68, 2.69]}, "spacings_between_them_A": [2.476, 2.538, 2.534, 2.538, 2.476], "their_changes_from_the_crystal's_percent": [-2.6, -0.2, -0.3, -0.2, -2.6], "each_face's_anions_and_any_foreign_ones_inside": {"top": ["2 F on 1 cation at 1.92 Å, -0.70 e", "2 F on 2 cations at 2.16 Å, -0.76 e", "2 O on 2 cations at 1.98 Å, -1.27 e", "2 O on 3 cations at 2.11 Å, -1.32 e", "2 O on 4 cations at 2.21 Å, -1.35 e"], "bottom": ["2 F on 1 cation at 1.92 Å, -0.70 e", "2 F on 2 cations at 2.16 Å, -0.76 e", "2 O on 2 cations at 1.98 Å, -1.27 e", "2 O on 3 cations at 2.11 Å, -1.32 e", "2 O on 4 cations at 2.21 Å, -1.35 e"]}, "cell_A": [[5.263, 0.0, 0.0], [0.0, 10.068, 0.0], [0.0, 0.0, 29.9]], "fractional_positions": {"F": "0.6476 0.1050 0.7658; 0.1494 0.3976 0.7656; 0.1662 0.9974 0.7509; 0.6665 0.5020 0.7509; 0.3345 0.4968 0.2492; 0.8348 0.0015 0.2492; 0.8520 0.6013 0.2344; 0.3538 0.8935 0.2342", "O": "0.1231 0.6926 0.7227; 0.6231 0.8068 0.7227; 0.1248 0.2138 0.6912; 0.6247 0.2858 0.6911; 0.7440 0.0235 0.6726; 0.2439 0.4759 0.6725; 0.2626 0.9740 0.6693; 0.7626 0.5255 0.6692; 0.3916 0.7041 0.6425; 0.8917 0.7953 0.6425; 0.3745 0.2082 0.6075; 0.8745 0.2911 0.6075; 0.7592 0.0234 0.5854; 0.2592 0.4758 0.5854; 0.2389 0.9769 0.5851; 0.7390 0.5223 0.5851; 0.1214 0.7060 0.5610; 0.6213 0.7932 0.5610; 0.6217 0.2909 0.5229; 0.1217 0.2080 0.5228; 0.2399 0.4765 0.5001; 0.7399 0.0224 0.5001; 0.2609 0.9765 0.5000; 0.7608 0.5224 0.5000; 0.8790 0.7908 0.4773; 0.3790 0.7079 0.4772; 0.8794 0.2929 0.4391; 0.3795 0.2057 0.4391; 0.2617 0.4766 0.4150; 0.7620 0.0220 0.4150; 0.7415 0.5231 0.4147; 0.2416 0.9754 0.4147; 0.1262 0.7078 0.3927; 0.6263 0.7907 0.3927; 0.1091 0.2036 0.3576; 0.6091 0.2947 0.3576; 0.2381 0.4733 0.3309; 0.7381 0.0249 0.3308; 0.7568 0.5229 0.3276; 0.2567 0.9753 0.3275; 0.3759 0.7131 0.3090; 0.8759 0.7850 0.3089; 0.8777 0.3064 0.2774; 0.3777 0.1920 0.2774", "Zr": "0.4535 0.1135 0.7114; 0.9536 0.3863 0.7113; 0.4749 0.6316 0.7089; 0.9751 0.8677 0.7089; 0.0313 0.1158 0.6282; 0.5313 0.3835 0.6282; 0.5382 0.8861 0.6265; 0.0383 0.6133 0.6264; 0.9639 0.3840 0.5429; 0.4638 0.1149 0.5429; 0.9671 0.8835 0.5420; 0.4671 0.6156 0.5420; 0.5336 0.3833 0.4581; 0.0338 0.1154 0.4581; 0.0368 0.6148 0.4573; 0.5369 0.8839 0.4573; 0.9625 0.3856 0.3737; 0.4625 0.1127 0.3736; 0.4694 0.6154 0.3719; 0.9695 0.8831 0.3719; 0.0256 0.1312 0.2913; 0.5258 0.3673 0.2912; 0.0472 0.6125 0.2887; 0.5473 0.8853 0.2887"}}, "notes_on_the_results": {"doubts": ["The bare film that its change counts from lies on another cut of the crystal, so that change includes rearranging the film from one cut to the other.", "The bare film that its change counts from is only metastable, 0.16 J/m² over one that has left the phase, in r²SCAN+rVV10."]}, "run_times": ["a search of the faces with the learned potential PET-MAD, 14 runs (72 to 76 atoms): 166 to 593 s each on 16 vCPUs (AMD EPYC, Intel Xeon).", "relaxations with the learned potential PET-MAD, 6 runs (72 to 76 atoms): 39 to 106 s each on 8 vCPUs (AMD EPYC, Intel Xeon).", "a film's PBEsol single point in Quantum ESPRESSO (72 atoms): 893 s on 16 vCPUs (AMD EPYC).", "a crystal's PBEsol single point in Quantum ESPRESSO (24 atoms): 103 s on 8 vCPUs (AMD EPYC)."]}